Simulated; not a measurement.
{"formula": "Zn4Al5", "space_group": "I4/mmm", "property": "electric field gradients and quadrupole couplings", "method": {"name": "r²SCAN", "program": "dft", "known_error": "In our tests on 74 crystals, 83 quadrupole couplings of various elements lay typically 10% from the measured ones, and within 25% four times in five, though small ones can be far off."}, "notes": ["The gradients are for atoms at rest. Vzz is the tensor's principal value of largest size. A coupling is the size of eQVzz/h, for the isotope's tabulated quadrupole moment Q (Stone, IAEA, INDC(NDS)-0833, 2021). A site's number counts its element's sites in the structure's order."], "caution": "Some of these results are doubtful; see the notes after them.", "structure": {"cell": {"a": 8.348, "c": 3.974}, "sites": [["Zn", "8i", 0.3365, 0, 0], ["Al", "2a", 0, 0, 0], ["Al", "8h", 0.3318, 0.3318, 0]], "relaxed_in": "r²SCAN", "starting_structure": "a calculated one from the Alexandria database"}, "values": {"sites": {"Zn": {"Vzz_1e21_V_per_m2": -0.41, "asymmetry": 0.54, "isotope": "67Zn", "quadrupole_coupling_size_MHz": 1.2, "highest_NQR_line_MHz": 0.341}, "Al1": {"Vzz_1e21_V_per_m2": -0.62, "asymmetry": 0.0, "Vzz_axis": "along c", "isotope": "27Al", "quadrupole_coupling_size_MHz": 2.18, "highest_NQR_line_MHz": 0.655}, "Al2": {"Vzz_1e21_V_per_m2": -0.58, "asymmetry": 0.85, "Vzz_axis": "at right angles to c", "isotope": "27Al", "quadrupole_coupling_size_MHz": 2.06, "highest_NQR_line_MHz": 0.558}}}, "ground_state": {"method": "r²SCAN", "program": "dft", "energy_above_hull_meV_per_atom": 39, "magnetic_order": "none"}, "notes_on_the_results": {"notes": ["By Löwdin's projections, Al1's p orbital along the axis of Vzz holds 0.69 electrons, and the two across it 0.81 each on average; Al2's p orbital along the axis of Vzz holds 0.79 electrons, and the two across it 0.88 each on average. These counts move charge from anions to cations, so they compare only between sites with like neighbours, and to about 0.03 electron. In our tests an imbalance of under 0.2 electron followed the gradient poorly.", "At Zn, a coarser mesh of k-points may change the gradient by up to a quarter, or by 0.04 × 10²¹ V/m² where it is small.", "Where the asymmetry is near 1, Vzz's sign and axis say little."]}, "run_times": {"this_property": ["r²SCAN single point with electric field gradients (9 atoms, 3,000 k-points): 9 s on 16 vCPUs (AMD EPYC).", "r²SCAN single point with electric field gradients (9 atoms, 1,440 k-points): 15 s on 4 vCPUs (AMD EPYC).", "r²SCAN single point (9 atoms, 648 k-points): 11 s on 4 vCPUs (AMD EPYC).", "Together these used 4.1 vCPU-minutes."]}}